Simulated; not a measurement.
{"formula": "PbAcAg2F8", "space_group": "P-1", "property": "Bader charges", "method": {"name": "r²SCAN, with Bader's analysis of the density", "program": "our DFT code", "known_error": "In our tests on over 100 crystals, our DFT code's and VASP's mean charges of an element differed by 0.01 e in the median, and by about 0.3 e at most, in perchlorates, where our DFT code's match a calculation with all the electrons."}, "notes": ["Sites are numbered by element in the order of the structure's list, and are given only where an element's atoms differ by 0.05 e or more.", "A Bader charge is not an oxidation state: in a salt it's usually smaller, and in an alloy it also counts how the atoms share the space.", "Our own script averages the atoms' charges, and gives any maximum of the density on a bond between two like atoms of a non-metal or metalloid to those atoms.", "Electrons between the atoms, as in an electride, count as an atom's unless the density has a maximum there.", "The values leave out spin–orbit coupling.", "The remaining notes are on the crystal's structure and ground state.", "Without a U, r²SCAN can turn an insulating oxide or halide with moments into a metal.", "r²SCAN can give a metal moments that are too large, or that the real one lacks, and can choose the wrong order."], "caution": "The crystal's structure or ground state is in some doubt; see the notes after the results.", "structure": {"cell": {"a": 4.21, "b": 5.677, "c": 8.345, "alpha": 84.69, "beta": 89.88, "gamma": 84.81}, "sites": [["Ag", "2i", 0.4815, 0.4883, 0.2302], ["Pb", "1a", 0, 0, 0], ["Ac", "1b", 0, 0, 0.5], ["F", "2i", 0.0505, 0.749, 0.7645], ["F", "2i", 0.059, 0.747, 0.2734], ["F", "2i", 0.4614, 0.2541, 0.9798], ["F", "2i", 0.4655, 0.2444, 0.4645]], "relaxed_in": "r²SCAN", "starting_structure": "a calculated one from the Alexandria database"}, "values": {"mean_charges_e": {"Ag": 1.05, "Pb": 1.64, "Ac": 2.49, "F": -0.78}, "charges_of_unlike_sites_e": {"F1": -0.78, "F2": -0.78, "F3": -0.75, "F4": -0.8}, "mean_basin_volumes_Å3": {"Ag": 18.0, "Pb": 20.7, "Ac": 21.3, "F": 14.7}}, "ground_state": {"method": "r²SCAN", "program": "our DFT code", "energy_above_hull_meV_per_atom": 74, "magnetic_order": "ferromagnetic", "kind_of_order_is_decided_in_this_method": false}, "notes_on_the_results": {"notes": ["The remaining notes are on the crystal's structure and ground state.", "The magnetic order is undecided, since the lowest states are too close to rank with confidence.", "The ground state's Fermi level lies about 0.2 eV above a gap of about 0.4 eV, with 1 electron between them for every 12 atoms, and about 0.1 eV below a gap of about 3.6 eV, with 1 hole between them for every 12 atoms."]}, "run_times": {"this_property": ["Our DFT code, r²SCAN single point with Bader charges (12 atoms, 576 k-points, spin-polarised): 2.6 min on 16 vCPUs (Intel Xeon)."]}}